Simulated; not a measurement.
{"formula": "TiCoPdSn", "space_group": "I-4m2", "property": "Mössbauer parameters", "of": {"nucleus": "119Sn"}, "method": {"name": "r²SCAN", "program": "dft", "known_error": "In our tests its isomer shifts missed 27 measured ones by 0.12 mm/s on average, and its splittings were typically a quarter off, and too large for tin(II)."}, "notes": ["The parameters are for atoms at rest. Velocities are for the γ ray of 23.87 keV. The splitting has the sign of eQVzz, for the excited level's tabulated quadrupole moment Q of −132 mb (Stone, IAEA, INDC(NDS)-0833, 2021).", "The hyperfine field rests on the calculated magnetic order, leaves out its orbital and dipolar parts, and isn't given as a value. At Sb in Pd₂MnSb it was 15% too large (Phys. Rev. C 13, OSTI 7362589).", "The isomer shift is against CaSnO₃ or SnO₂, from the density at the nucleus by a straight line that is fitted to the measured shifts of 27 sites. How well it ranks similar crystals hasn't been tested.", "Spin–orbit coupling is left out, which can move the gradients at and beside Sn. In our tests it moved some heavy elements' by next to nothing, and Bi's in Bi₂Se₃ by over half.", "The gradients are those of the magnetic state, whose order, uneven filling of the orbitals or slight distortion can give a site a gradient or an asymmetry that the structure's symmetry forbids.", "The remaining notes are on the crystal's structure and ground state.", "r²SCAN puts the magnetic metals Cr, Fe and Co too low in energy beside many of their compounds, so one that has been made can seem unstable, most of all where that element is among its competing phases.", "r²SCAN can give a metal moments that are too large, or that the real one lacks, and can choose the wrong order."], "structure": {"cell": {"a": 4.188, "c": 7.027}, "sites": [["Ti", "2a", 0, 0, 0], ["Co", "2c", 0, 0.5, 0.25], ["Pd", "2d", 0, 0.5, 0.75], ["Sn", "2b", 0, 0, 0.5]], "relaxed_in": "r²SCAN", "starting_structure": "a calculated one from the Alexandria database"}, "values": {"sites": {"Sn": {"isomer_shift_mm_per_s": 1.28, "quadrupole_splitting_mm_per_s": -0.78, "Vzz_1e21_V_per_m2": 9.41, "asymmetry": 0, "Vzz_axis": "along c", "contact_hyperfine_field_T": null}}}, "ground_state": {"method": "r²SCAN", "program": "dft", "energy_above_hull_meV_per_atom": 94, "magnetic_order": "ferromagnetic"}, "notes_on_the_results": {"notes": ["At Sn the calculation gives a contact hyperfine field of +13.2 T, counted as positive along the crystal's net spin moment.", "By Löwdin's projections, Sn's valence shell holds 1.35 s and 3.31 p electrons, of which the p orbital along the axis of Vzz holds 1.05 electrons, and the two across it 1.13 each on average. These counts move charge from anions to cations, so they compare only between sites with like neighbours, and to about 0.03 electron. In our tests an imbalance of under 0.2 electron followed the gradient poorly. In a few test crystals an s electron was worth about +3.6 mm/s of shift, and a p electron −0.4."]}, "run_times": {"this_property": ["r²SCAN single point with electric field gradients, 2 runs (4 atoms, spin-polarised): 68 s (6,400 k-points) and 2.5 min (16,384 k-points) on 16 vCPUs (AMD EPYC).", "r²SCAN single point (4 atoms, 3,456 k-points, spin-polarised): 2.5 min on 4 vCPUs (AMD EPYC).", "Together these used 68 vCPU-minutes."]}}